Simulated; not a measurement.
{"formula": "La3Ru2", "space_group": "R-3c", "property": "relaxed structure and formation energy", "method": {"name": "r²SCAN", "program": "dft", "known_error": "On alloys and other crystals with few anions or none in our tests, it missed measured formation enthalpies by 0.05 eV per atom and volumes by 1.5% on average. Its competing phases and elements may have used any of our builds. Put on one zero, their energies agreed within 0.13 meV per atom in nine of ten, but about one magnetic run in fifty ended in another state."}, "notes": ["A learned potential took the relaxation's first steps, and DFT finished it. No distortion of lower symmetry was looked for, except any that an order of spins or orbitals brings, so the crystal may be unstable against one.", "The hull is built from a list of measured and predicted phases of these elements, in the same method. Most of those were relaxed by a learned potential and then loosely by DFT, which in a few left the potential's cell as it was.", "In our tests the cohesive energies of 22 transition metals missed by 0.4 eV per atom on average, and a compound carries its elements' errors in proportion.", "The states at the Fermi level are averaged over about 0.1 eV.", "The formation energy is relative to double hcp La and hcp Ru."], "values": {"formation_energy_eV_per_atom": -0.202, "energy_above_hull_meV_per_atom": 87, "cohesive_energy_eV_per_atom": 5.08, "band_gap_eV": 0.0, "states_at_fermi_level_per_eV_per_atom": 0.44, "unenhanced_sommerfeld_coefficient_mJ_per_K2_per_mol_of_atoms": 1.03, "density_g_per_cm3": 7.2, "volume_Å3_per_atom": 28.56, "magnetic_order": "none", "dimensions_of_bonding": 3, "is_polar": false, "nearest_neighbours_Å": {"La–Ru": 2.83}, "neighbours": {"La": "4 Ru (2 at 2.83 and 2 at 2.92 Å) and 6 La (2 at 3.92 and 4 at 3.97 Å)", "Ru": "6 La (3 at 2.83 and 3 at 2.92 Å) and 1 Ru at 3.07 Å"}, "lowest_mixture_of_other_formulas": [{"formula": "La2Ru", "space_group": "Pnma", "share_of_atoms": 0.6, "formation_energy_eV_per_atom": -0.319, "structure_is_from": "OQMD"}, {"formula": "LaRu", "space_group": "P6_3/mmc", "share_of_atoms": 0.4, "formation_energy_eV_per_atom": -0.244, "structure_is_from": "OQMD"}], "energy_above_that_mixture_meV_per_atom": 87}, "structure": {"cell": {"a": 7.264, "c": 18.751}, "sites": [["La", "18e", 0.3266, 0, 0.25], ["Ru", "12c", 0, 0, 0.1681]], "relaxed_in": "r²SCAN", "before_relaxation": {"source": "a calculated one from the Alexandria database", "space_group": "R-3c", "cell": {"a": 7.234, "c": 18.939}, "sites": [["La", "18e", 0.3327, 0, 0.25], ["Ru", "12c", 0, 0, 0.1686]]}}, "notes_on_the_results": {"notes": ["Another structure of this formula, one built by analogy in space group P6_3/m, lies 21 meV per atom below the crystal. That structure has a formation energy of −0.223 eV per atom and 27.0 Å³ per atom, and is listed with 10 atoms in its primitive cell. On its own mesh of k-points, that structure's gap is zero in r²SCAN.", "No lower state came from starting with parallel spins."]}, "run_times": {"relaxation_and_ground_state": ["The learned potential PET-MAD, first guess at the structure, which DFT may not use (10 atoms): 17 s on 4 vCPUs (AMD EPYC).", "r²SCAN single point, 5 runs (10 atoms): from 10 s (5×5×5 k-mesh, light settings) to 33 s (50 k-points, spin-polarised) on 4 vCPUs, summing to 1.9 min.", "r²SCAN relaxation (10 atoms, 162 k-points, 5 steps): 10 s on 16 vCPUs (AMD EPYC).", "r²SCAN single point with band energies (10 atoms, 196 k-points, bands at 101 k-points): 17 s on 16 vCPUs (AMD EPYC).", "Together these used 16 vCPU-minutes."]}}